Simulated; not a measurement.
{"formula": "Mg2ZnO3", "space_group": "P-3m1", "property": "point defect", "of": {"defect": "N on O's site", "site": ["O", "2d", "1/3", "2/3", 0.8283]}, "method": {"name": "r²SCAN supercell at one k-point, searched from several starting structures in PBEsol, relaxed in VASP, given its energies by single points in our DFT code, corrected for its size, and set against HSE06's band edges", "program": "VASP 6.6.1 for the supercells' structures, with our DFT code for their energies, our DFT code for the band edges and the permittivity, our DFT code for the search for higher spins, and pydefect 0.10.1 for the correction", "known_error": "Twenty-four acceptors' levels were 0.26 eV from measured ones on average, and mostly too deep; formation energies were 0.5 eV off for Schottky and Frenkel pairs, nearly all in halides, and a like calculation of neutral oxygen vacancies was 0.8 eV off. All those tests but the oxygen vacancies' had VASP's energies for the supercells, and not our DFT code's. For those energies the cells weren't relaxed again in our DFT code, which would usually change the energies only slightly. A capture's relaxation and emission peak are more sensitive to that."}, "notes": ["N₂ and O₂ are taken as no richer than at 1000 K and 1 bar, and all else is at 0 K.", "The remaining notes are on the crystal's structure and ground state.", "The gap in r²SCAN is typically 20 to 30% too narrow, by our tests."], "caution": "Some of these results are doubtful; see the notes after them.", "values": {"host_band_gap_eV": 4.97, "stable_charges": null, "transition_levels": [{"charges": "+2/+1", "above_valence_band_eV": null, "below_conduction_band_eV": null}, {"charges": "+1/0", "above_valence_band_eV": null, "below_conduction_band_eV": null}, {"charges": "0/-1", "above_valence_band_eV": 1.98, "below_conduction_band_eV": 2.98}], "formation_energy_with_fermi_level_at_valence_band_top_eV": {"+2": null, "+1": null, "0": 3.14, "-1": 5.12}, "formation_energy_with_fermi_level_in_mid_gap_eV": 2.64, "growth_for_these_energies": {"favours_the_defect": "most", "chemical_potentials_from_elements_at_0_K_eV": {"N": -1.03, "O": -3.27}, "in_equilibrium_with": ["the phases into which the crystal would decompose, in its place", "N₂ gas at 1000 K and 1 bar", "elemental Zn", "solid ZnO from the Materials Project"]}, "unpaired_electrons": {"+2": null, "+1": null, "0": 1, "-1": 0}, "capture_of_a_carrier": {"charge_before": 0, "captures": "electron", "zero_phonon_line_eV": 2.98, "relaxation_energy_eV": null, "mean_phonon_energy_meV": null, "huang_rhys_factor": null, "classical_barrier_to_nonradiative_capture_eV": null, "emission_peak_if_radiative_eV": null, "emission_width_at_300_K_eV": null}}, "structure": {"cell": {"a": 2.991, "c": 7.307}, "sites": [["Mg", "2d", "1/3", "2/3", 0.3341], ["Zn", "1a", 0, 0, 0], ["O", "1b", 0, 0, 0.5], ["O", "2d", "1/3", "2/3", 0.8283]], "relaxed_in": "r²SCAN", "starting_structure": "a calculated one from the Materials Project"}, "ground_state": {"method": "r²SCAN", "program": "our DFT code", "energy_above_hull_meV_per_atom": 34, "magnetic_order": "none"}, "notes_on_the_results": {"notes": ["Charges from +3 to −1 were calculated, in a supercell of 96 atoms whose images lie 10.4 Å apart. There, at one mean-value k-point, away from Γ, VASP relaxed 19 defect structures with PBEsol, and then, with r²SCAN, the best at each charge that the defect held. A relaxation stops, often at its first step in the second functional, once it is predicted to gain under 4 meV more in the first or 8 meV in the second, and that gain is counted. One that runs out of steps may have up to 50 meV left. The size correction (after Kumagai and Oba) uses a static permittivity of 12.3 to 14.2 by axis. Of two sites it is on the one that is lowest at a charge of −1, by 0.90 eV in PBEsol. Its other charges were started only there, and on another site its levels may differ.", "Aligned by the mean electrostatic potential, HSE06's valence-band top lies 0.92 eV below r²SCAN's, and its conduction-band bottom 0.17 eV above r²SCAN's, whose gap is 3.88 eV with the supercell's settings. Unless it is said below, a deep level stays put while those edges move, so its depth changes by that edge's shift.", "The formation energies and levels are from single points in our DFT code with r²SCAN, at the same k-point, on the structures that VASP relaxed: the perfect cell's and the defect's at charges of +3, +2, +1, 0 and −1. The elements' energies are our DFT code's too, as the chemical potentials are. The structures, the spins, the orbitals that decide which states count and the relaxation that follows a capture are VASP's. So are r²SCAN's own gap and band edges above.", "At a charge of −1, it has 3 Zn at 2.01 Å and 3 Mg at 2.10 Å, where O had 3 Mg at 2.10 Å and 3 Zn at 2.13 Å. At a charge of 0, with one unpaired electron and 57% of the atoms' spin on one N, it has 3 Zn at 2.08 Å and 3 Mg at 2.17 to 2.20 Å, where O had 3 Mg at 2.10 Å and 3 Zn at 2.13 Å. At a charge of +1, with two unpaired electrons and 51% of the atoms' spin on one N, it has 3 Zn at 2.10 Å and 3 Mg at 2.27 Å, where O had 3 Mg at 2.10 Å and 3 Zn at 2.13 Å. At a charge of +2, with three unpaired electrons and 43% of the atoms' spin on one N, it has 3 Zn at 2.10 Å and 3 Mg at 2.32 Å, where O had 3 Mg at 2.10 Å and 3 Zn at 2.13 Å.", "These energies put the crystal 34 meV per atom above its competing phases of other formulas, so it is taken as level with them, which narrows the chemical potentials' range or fixes them.", "Where a closed shell's last filled and first empty orbitals lay close in energy and were at least partly localised, our DFT code relaxed it in r²SCAN both without spin and as a triplet. For the charge of +3, where they lay 0.32 eV apart, the triplet was then relaxed in VASP too, and there it lies 0.29 eV lower than the closed shell, and so takes its place. No state with opposed spins and no net moment was sought.", "At a charge of 0 the defect can capture an electron from the conduction-band bottom, which frees 2.98 eV. The energy that the atoms then give to phonons is too sensitive to the small forces that were left on the initial structure, so it isn't given, and nor is what follows from it. Any error in HSE06's gap passes into these energies.", "This method gives each carrier all of its band edge's move from r²SCAN to HSE06, or none of it, though a carrier may really take a part. Carriers that several atoms near the defect share are given none, which may leave the calculated state too low at a charge of +3, +2, +1 and 0. So the energy at a charge of +3, +2 or +1 turns on that, and isn't settled. That leaves the list of stable charges and the levels (+2/+1) and (+1/0) unsettled.", "Each charge's spin was chosen at a k-point that splits degenerate levels, and in PBEsol unless another came close there or a triplet was run as above, so a higher one may be the true one. Only the nearest neighbours are listed, so longer bonds may be left out. HSE06 often makes so wide a gap too narrow, by a few tenths of an eV or, in the widest, by over 2 eV, so levels may lie further from one edge or both than is given, and one just inside the true gap may be missed. The edges' error also passes into the formation energies of charged states, and of those with a shallow or localised carrier.", "With two or more holes, this defect may have a lower structure than the search found, since the atoms around it can then bond or move in more ways than were tried. So the values that this is likeliest to change aren't given, and the others are for the structures that were found.", "The remaining notes are on the crystal's structure and ground state.", "Learned potentials relaxed some other structures of this formula and put them higher, and DFT didn't calculate them, so one may still be lower."]}, "run_times": {"this_property": ["Our DFT code, r²SCAN single point, 7 runs: from 3 s (6 atoms, 243 k-points) to 87 s (96 atoms, 1 k-point, spin-polarised, charged cell) on 4 vCPUs, summing to 5.8 min.", "Our DFT code, HSE06 single point with band energies (6 atoms, 147 k-points, bands at 3 k-points): 15 s on 16 vCPUs (AMD EPYC).", "Our DFT code, r²SCAN single point with band energies (6 atoms, 400 k-points, bands at 4 k-points): 3 s on 4 vCPUs (AMD EPYC 9R45).", "Our DFT code, r²SCAN DFPT Γ-point phonons, permittivity and Born charges with their ground state (6 atoms, 243 k-points, further k-points of its own for the field's response): 12 s on 4 vCPUs (AMD EPYC 9R45).", "pydefect, finite-size charge corrections, 25 runs: 2 to 3 s each on 4 vCPUs, summing to 54 s.", "Our DFT code, r²SCAN relaxation of a supercell's atoms, to compare its spins, 2 runs (96 atoms, 1 k-point): 99 s (2 steps) and 7.0 min (spin-polarised, 5 steps) on 4 vCPUs (Intel Xeon).", "Its runs, timed or not, include those on the perfect crystal, and any on an element, but not those behind its hull of competing phases."]}}